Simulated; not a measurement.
{"compound": "Ru(C12H27P)2(C3H5O3)2(CO)2", "formula": "C32H64O8P2Ru", "g_per_mol": 739.9, "ligands_with_charges_guessed_from_their_bond_lengths": {"C12H27P": "CCCCP(CCCC)CCCC, bound by 1 P", "C3H5O3": "COCC(=O)[O-], bound by 1 O", "CO": "[C-]#[O+], bound by 1 C"}, "crystal": "The start is a measured structure (at 110 K, Janine Jeschke et al., 2016, doi:10.1039/C5TC03930D; COD 7234591). As it's used here, it's in C2/c and is made of molecules, with 2 C32H64O8P2Ru in a primitive cell.", "method": "Plane-wave PAW DFT in VASP 6.6.1, at 520 eV, without spin–orbit coupling. rev-vdW-DF2 relaxed the crystal, with its cell and in its starting symmetry unless a mode at Γ proved clearly unstable, and the free molecule. r²SCAN-D4, r²SCAN+rVV10 and, in all but the dearest crystals, PBE0-D4 are single points on those structures. The compound is taken to stay this crystal and to evaporate whole: melting, other crystal forms, the loss of a ligand and decomposition weren't calculated, so a value doesn't show that it can be sublimed. Each molecule is in a cube that keeps it over 9 Å from its images, with a dipole correction. The crystal's k-mesh is 2×1×1 for its energies, in a primitive cell of 8.3×15.0×16.2 Å, and repeats over at least 10.5 Å for its relaxation. PBE0's exact exchange is cut off at 7 Å in both phases. No larger or smaller molecule was tried in the vapour. Its vibrations weren't calculated, so it has no vapour pressure, and the crystal's stability is untested.", "known_errors": ["In a check against measurements, rev-vdW-DF2 met our marks for enthalpies and temperatures, but missed our mark for changes between like compounds. They're mostly halides, carbonyls, cyclopentadienyls and β-diketonates, with no amide or alkoxide. Some vibrations, single points and gases' shapes were redone after its first scores.", "On 69 measured crystals the enthalpy's mean error was 13% in rev-vdW-DF2, 13% in r²SCAN-D4, 19% in r²SCAN+rVV10 and 11% in PBE0-D4, with biases of +8%, +3%, +17% and +3%. Part of that is the measurements', as two of one compound differ by 13% on average, in the 39 that have several. In rev-vdW-DF2 the change between 92 like pairs was off by 14 kJ/mol (81% of its mean size), with the right sign in 40 of the 53 changes of 10 kJ/mol or more.", "On 29, the kelvins at which a measured pressure is reached were off by 8%, 12%, 8% and 12%, in that order of methods, and the pressures by a mean 1.0, 1.6, 1.0 and 1.7 powers of ten. For the 16 metal-organics, hypothetical packings included, log10 of the calculated pressure over the measured one averaged +1.2, +1.9, +0.1 and +2.4, and 9 M(acac)3's entropies of sublimation were 12 to 20% too high, which r²SCAN+rVV10's high enthalpies offset.", "Hypothetical packings were off by 24% in 25 enthalpies and 15% in 6 temperatures, in rev-vdW-DF2. The worst temperature, ZrBr4's, was off by -44%.", "A second DFT program, our DFT code, repeated 44 early crystals' static energies on the same structures. It differed by a mean 1.5% in r²SCAN+rVV10, but was always lower in rev-vdW-DF2: by 4 to 7% for compounds with carbon, and by up to 18% for halides.", "In small crystals, 680 eV (six tested) or finer grids (five) moved the static energies by 0.6% at most. Another 3 Å on the least vacuum and the mesh's least repeat (eleven) moved them by up to 0.3%, or 2% in SbI3. A larger cell for the vibrations moved six crystals' entropies by up to 1.6%, and their lowest optical modes by up to 7%, but in 39 whose first cell had forces of over 0.04 eV/Å it moved the entropy by up to 6%, and in 17 of those a low mode by 10 to 58%. ", "For a random 30 early molecules of over 35 atoms, a longer search of the gas's shapes, from another seed, gained at most 0.6 kJ/mol (0.3% of the static energy). "], "spin": {"net_unpaired_electrons": "0", "about": "No other spin of the crystal's own molecule was calculated."}, "sublimation": [{"change": "Ru(C12H27P)2(C3H5O3)2(CO)2, crystal → Ru(C12H27P)2(C3H5O3)2(CO)2, gas", "static_energy_kJ_per_mol": {"rev-vdW-DF2": 225.6, "r²SCAN-D4": 199.5, "r²SCAN+rVV10": 231.5, "PBE0-D4": 187.5, "range": "44.0 kJ/mol, 21% of their mean size"}, "enthalpy_at_298_K_kJ_per_mol_guessed_as_2RT_less": {"rev-vdW-DF2": 220.7, "r²SCAN-D4": 194.5, "r²SCAN+rVV10": 226.5, "PBE0-D4": 182.5, "range": "44.0 kJ/mol, 21% of their mean size"}}], "parts_of_the_first_static_energy_kJ_per_mol": {"parting_the_rigid_molecules_in_rev-vdW-DF2": 246.3, "their_relaxing_in_the_gas_in_rev-vdW-DF2": -20.7, "the_D4_term_of_r²SCAN-D4": 126.2, "the_D4_term_of_PBE0-D4": 198.4}, "in_rev-vdW-DF2": {"mean_bonds_Å": {"measured": {"Ru–C": 1.891, "Ru–O": 2.1, "Ru–P": 2.384}, "relaxed_crystal": {"Ru–C": 1.865, "Ru–O": 2.104, "Ru–P": 2.403}, "gas": {"Ru–C": 1.868, "Ru–O": 2.109, "Ru–P": 2.396}}, "crystal": {"density_g_per_cm3": 1.268, "short_contacts_between_molecules_Å": {"H···H": 2.14, "O···H": 2.49, "C···H": 2.8}, "space_group": "C2/c", "hall_symbol": "-C 2yc", "cell_Å_and_degrees": [8.257, 31.41, 14.953, 90.0, 91.7, 90.0], "fractional_sites": "Ru 0.0000 0.1029 0.2500; P 0.1985 0.1076 0.1361; O 0.1780 0.0303 0.3428; O 0.3024 0.1209 0.4016; O 0.3681 0.1979 0.4924; O 0.1112 0.1549 0.3158; C 0.1147 0.0601 0.3107; C 0.2267 0.1531 0.3766; C 0.2909 0.1821 0.5699; C 0.2629 0.1976 0.4157; C 0.8357 0.4449 0.0692; C 0.2725 0.1067 0.7804; C 0.2224 0.2778 0.1375; C 0.9005 0.4853 0.1140; C 0.1492 0.1056 0.8544; C 0.3253 0.2375 0.1394; C 0.2793 0.0220 0.1040; C 0.2308 0.1077 0.9475; C 0.2222 0.1973 0.1270; C 0.3486 0.0646 0.1369; C 0.1084 0.1068 0.0223; C 0.3203 0.1564 0.1421; H 0.3788 0.1850 0.6262; H 0.2565 0.1483 0.5612; H 0.1817 0.2012 0.5842; H 0.3223 0.2164 0.3636; H 0.1465 0.2135 0.4297; H 0.9153 0.4173 0.0817; H 0.8220 0.4488 0.9963; H 0.7151 0.4367 0.0942; H 0.2130 0.1074 0.7136; H 0.3516 0.0784 0.7838; H 0.3509 0.1350 0.7866; H 0.2981 0.3065 0.1459; H 0.1353 0.2775 0.1922; H 0.1518 0.2809 0.0740; H 0.0169 0.4947 0.0850; H 0.9268 0.4798 0.1860; H 0.0762 0.0761 0.8487; H 0.0625 0.1323 0.8462; H 0.4169 0.2389 0.0871; H 0.3929 0.2355 0.2043; H 0.2404 0.0245 0.0328; H 0.1692 0.0137 0.1407; H 0.3157 0.0807 0.9549; H 0.3057 0.1368 0.9527; H 0.1671 0.1975 0.0586; H 0.1212 0.1981 0.1736; H 0.4521 0.0747 0.0970; H 0.3946 0.0617 0.2068; H 0.0313 0.0781 0.0172; H 0.0249 0.1342 0.0168; H 0.3782 0.1566 0.2097; H 0.4186 0.1534 0.0940"}, "gas": {"Ru(C12H27P)2(C3H5O3)2(CO)2": {"search": "The learned potential OrbMol-v2 relaxed 40 shaken starts, with any groups turned, and no other isomer tried. DFT relaxed the shape that it has in the crystal's start, and the potential's lowest. The second ended lower, by 0.6 kJ/mol.", "ligand_atoms_at_bonding_distance": "Ru has 2 C and 2 O and 2 P", "dipole_D": 0.65, "structure_Å": "Ru -0.085 -0.232 0.364; P 2.200 -0.941 0.510; P -2.289 0.625 -0.018; O -0.342 0.148 3.360; O -1.089 -3.040 0.906; O 1.614 2.068 1.898; O -1.436 -2.021 -1.988; O 2.333 4.652 1.060; O -0.858 -2.131 -4.735; O 0.529 1.739 -0.070; O 0.197 -0.467 -1.712; C -0.207 0.062 2.204; C -0.713 -1.972 0.625; C 1.219 2.444 0.784; C -0.518 -1.304 -2.413; C 1.649 5.132 2.217; C -0.568 -3.516 -4.552; C 1.523 3.848 0.234; C -0.099 -1.295 -3.894; C 1.875 -3.657 5.130; C 3.484 -4.365 -2.680; C 4.028 2.013 -3.598; C -4.908 -2.341 3.612; C -5.402 4.785 1.521; C -1.089 3.493 -4.408; C 2.557 -2.499 4.404; C 3.936 -4.411 -1.220; C 4.265 1.609 -2.143; C -4.795 -1.986 2.131; C -4.068 4.066 1.705; C -2.053 2.474 -3.804; C 2.149 -2.412 2.931; C 3.864 -3.052 -0.508; C 3.245 0.576 -1.658; C -3.777 -0.873 1.872; C -3.923 2.846 0.791; C -1.740 2.182 -2.335; C 2.832 -1.251 2.204; C 2.435 -2.510 -0.419; C 3.449 0.212 -0.184; C -3.665 -0.519 0.387; C -2.579 2.140 0.983; C -2.667 1.115 -1.747; H 2.349 5.793 2.744; H 1.353 4.303 2.879; H 0.752 5.714 1.925; H -1.173 -4.064 -5.286; H -0.832 -3.849 -3.535; H 0.505 -3.717 -4.744; H 2.056 3.727 -0.723; H 0.554 4.344 0.009; H -0.215 -0.265 -4.269; H 0.984 -1.541 -3.946; H 2.173 -3.702 6.188; H 2.132 -4.623 4.667; H 0.779 -3.552 5.094; H 3.632 -5.339 -3.171; H 4.058 -3.613 -3.247; H 2.417 -4.112 -2.772; H 4.763 2.758 -3.938; H 3.023 2.449 -3.724; H 4.096 1.141 -4.268; H -5.639 -3.145 3.781; H -5.224 -1.469 4.207; H -3.938 -2.680 4.009; H -5.487 5.657 2.187; H -6.248 4.114 1.740; H -5.521 5.142 0.485; H -1.318 3.695 -5.465; H -0.049 3.130 -4.352; H -1.133 4.451 -3.865; H 3.655 -2.604 4.474; H 2.304 -1.544 4.899; H 4.976 -4.777 -1.170; H 3.323 -5.143 -0.663; H 5.288 1.206 -2.026; H 4.213 2.501 -1.493; H -5.782 -1.676 1.741; H -4.500 -2.879 1.552; H -3.956 3.744 2.756; H -3.234 4.764 1.508; H -3.093 2.837 -3.899; H -2.007 1.530 -4.378; H 2.392 -3.367 2.429; H 1.052 -2.306 2.873; H 4.290 -3.155 0.505; H 4.505 -2.332 -1.048; H 3.320 -0.332 -2.286; H 2.224 0.962 -1.803; H -4.060 0.024 2.454; H -2.795 -1.193 2.262; H -4.755 2.145 0.990; H -4.035 3.170 -0.260; H -1.825 3.119 -1.753; H -0.694 1.854 -2.234; H 3.923 -1.417 2.149; H 2.675 -0.302 2.746; H 1.768 -3.256 0.050; H 2.017 -2.315 -1.420; H 3.415 1.113 0.451; H 4.442 -0.249 -0.026; H -4.609 -0.077 0.022; H -3.474 -1.423 -0.218; H -2.445 1.848 2.039; H -1.742 2.819 0.747; H -2.624 0.186 -2.341; H -3.720 1.452 -1.769"}}}, "run_times": ["r²SCAN single point on a molecule, to choose its spin, in VASP (107 atoms): 148 s on 32 vCPUs (AMD EPYC).", "rev-vdW-DF2 relaxation of a crystal and its cell in VASP (214 atoms): 2,065 s on 32 vCPUs (AMD EPYC).", "single points on a crystal, up to r²SCAN+rVV10, in VASP (214 atoms): 587 s on 32 vCPUs (AMD EPYC).", "single points on a crystal, up to PBE0, in VASP (214 atoms): 1,719 s on 32 vCPUs (AMD EPYC).", "rev-vdW-DF2 single point on a molecule in its crystal's shape, in VASP (107 atoms): 315 s on 32 vCPUs (Intel Xeon).", "a search of a molecule's shapes, with the learned potential OrbMol-v2 (107 atoms): 791 s on 8 vCPUs (AMD EPYC).", "rev-vdW-DF2 relaxation of a molecule in VASP, 2 runs (107 atoms): 4,950 to 7,185 s each on 32 vCPUs (AMD EPYC).", "single points on a molecule, up to r²SCAN+rVV10, in VASP (107 atoms): 758 s on 32 vCPUs (AMD EPYC).", "single points on a molecule, up to PBE0, in VASP (107 atoms): 2,557 s on 32 vCPUs (AMD EPYC)."]}